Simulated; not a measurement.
{"property": "XPS core-level shifts at a defect", "host": "germanium", "formula": "Ge", "space_group": "Fd-3m", "defect": "Se on a site of Ge", "symbol": "Se_Ge(+2)", "charge": 2, "series": ["Core-level shifts of Se in germanium"], "method": "Every value is calculated by DFT, and not measured, in the plane-wave PAW program VASP 6.6.1. The cell has 216 sites, on the measured lattice (at 298 K, doi:10.1107/S0021889875010965), with one mean-value k-point, a cutoff of 410 eV, a finer grid for the density than usual and the PAW files Ge_GW and Se_GW. The Ge that gets a hole has Ge_d_GW instead, whose d shell is in the valence, both with the hole and without, but not in the relaxation or the table of atoms. The start is the lowest state of this charge in an earlier search of many sites, shapes and spins, in r²SCAN and HSE06. Its relaxation is in the meta-GGA r²SCAN, as a closed shell. That state's bonds, charges and core levels are used to choose at most three atoms, within 5.5 Å of the defect. On that structure, r²SCAN, the screened hybrid HSE06 and the GGA PBEsol give each one's binding energy as the difference of two total energies (ΔSCF), without and with a whole core hole. Its electron leaves the cell, the valence electrons relax, and the atoms and the other core electrons are held. The hole has no spin, and there is no spin–orbit coupling. Such an energy holds a constant of the PAW file, so only its shift is given, from a reference in the same supercell. Our own code aligns each cell with the perfect one by its far atoms' core levels, and takes out the potential of a charged defect's images, as Kumagai and Oba's point charges (Phys. Rev. B 89, 195205) in the crystal's calculated static permittivity. Bader charges are from critic2, with the smooth valence density summed in the whole density's basins, so they can differ from all-electron ones. The warm-ups start from neutral atoms' density, which in a charged cell draws a harmless warning from VASP's mixer (BRMIX).", "definitions": "A positive shift is to a higher binding energy. It's that between two peaks of one sample, with one Fermi level, in the limit of few defects. A defect that moves the Fermi level also moves all the peaks together, which isn't counted. A charged defect's own potential is counted, with no screening by free carriers or by a nearby defect of the other sign. The initial-state part is from the Kohn–Sham core level in the ground state, and the screening part is the rest, which is negative where the electrons screen the hole better than at the reference. The final state is the one that an SCF with a closed shell reached, and there are no satellites, widths or intensities. Few atoms lie beside a dilute defect, so a shift doesn't show that its peak could be seen. A small v is a vacancy.", "lab_check": "This method missed its lab check, whose mark was a mean miss of 25%. On 36 shifts of a host's atom with one or two known bonds changed, r²SCAN's mean miss was 0.63 eV, or 56% of the measured shifts' mean size (59% in HSE06 and 52% in PBEsol). Of the 34 that were measured at 0.3 eV or more, it gave 33 the right sign and 1 almost no shift, but it gave the smaller shift of Si–H in silicon the wrong sign. All are lines of O, C, Si, Ge or As, so no metal's line was checked, and none was measured at a lone defect in a bulk crystal. They are of the same bond at a surface, at an interface or in a film, where its strain, screening and charge differ. Our shift was too large in 13 of the 14 where our defect was charged (mostly O–H), and too small in 15 of the 22 where it was neutral. On 6 shifts between two forms of a guest, mostly in heavily doped or implanted samples, r²SCAN's mean miss was 2.55 eV (89%), with every sign right. Most of that miss is from two shifts in SiO₂ between forms of opposite charge, which it made about 2.5 times too large.", "known_error": "In our tests in r²SCAN, a cell about twice as large moved 35 shifts at 16 charged defects by a mean 0.02 eV (1.5% of their mean size) and at most 0.08, and 12 shifts at 6 neutral ones by a mean 0.04 eV (6%) and at most 0.15, at a deep defect in silicon. A cutoff of 600 eV with harder PAW files for the light elements moved 20 shifts by a mean 0.01 eV (0.7%). Like atoms' core levels in the perfect cells differ by up to 0.04 eV, and mostly by under 0.01, so a shift of under 0.1 eV means little. Searching 47 defects again, with three times the random moves, found a state that was over 0.1 eV lower at 5 of their 154 stable charges (3%), all in oxides.", "notes": ["With one k-point, atoms that should be alike beside a deep defect in silicon can differ in their places and shifts, and the most shifted of them is the one given. This host's narrow gap probably gives it the same error."], "lines": [{"line": "Se 3d", "atom": "Se1", "which": "the defect's own Se", "neighbours_in_r²SCAN": "4 Ge at 2.59 to 2.60 Å", "Bader_charge_in_r²SCAN_e": -0.58, "against": "the line of Se_Ge(0) in the same crystal", "note": "With the hole the lowest empty level lies only 0.05 eV in r²SCAN above the highest filled one, at this k-point, and the far atoms feel only part of the charge that they do of a hole in the perfect crystal (73% in r²SCAN). So some charge may have fallen towards that hole, or another final state may lie close by, and this shift is less sure. With the hole in the reference the far atoms feel only part of the charge that they do of a hole in the perfect crystal (34% in r²SCAN and 48% in HSE06). So some charge may have fallen towards that hole, or another final state may lie close by, and this shift is less sure.", "shift_eV": {"r²SCAN": 0.96, "HSE06": 1.03}, "no_value": {"PBEsol": "With the core hole, a level was partly filled."}, "agreement_between_methods": "The two methods agree on the sign. They span 0.07 eV, or 7% of their mean size.", "parts_in_r²SCAN_eV": {"initial_state": 0.86, "screening": 0.1}, "alignment_and_images_included_in_r²SCAN_eV": 0.27, "reference_sites_in_r²SCAN": [{"neighbours": "4 Ge at 2.58 to 2.61 Å", "Bader_charge_e": -0.49}]}, {"line": "Ge 2p", "atom": "Ge5", "which": "the Ge whose bonds the defect changes most, or one of several such, which is on or near a site of its own, 2.6 Å from the nearest part of the defect", "neighbours_in_r²SCAN": "3 Ge at 2.45 Å and 1 Se at 2.60 Å", "Bader_charge_in_r²SCAN_e": 0.17, "against": "the line of Ge in the perfect crystal", "no_value": {"r²SCAN": "With the core hole, the far atoms feel about half of the usual charge or less, by a rough test of ours. So unless a filled defect level is only polarised, the valence band may have given the defect much of an electron, leaving a hole spread over the cell, whose energy this cell can't give."}}], "structure_in_r²SCAN": {"shape": "One Se lies on a 4-fold site of Ge, with 4 Ge at 2.59 to 2.60 Å.", "largest_force_eV_per_Å": 0.03, "triplet_above_the_closed_shell_at_this_structure_and_k_point_eV": 0.45, "nearest_and_most_shifted_atoms": {"columns": "atom, x, y and z (Å from the defect's middle), Bader charge (e), and initial-state shift (eV; Ge 2p and Se 3d) from its own site in the perfect crystal, or for one of the defect's own atoms from its reference. The initial-state shifts of Ge are rough here, with the d shell frozen, which has moved them by up to 0.6 eV, or more than their size", "rows": ["Se1 0.000 0.000 0.000 -0.58 +0.86", "Ge2 -1.495 -1.495 1.496 +0.16 +1.11", "Ge3 1.504 1.505 1.488 +0.17 +1.14", "Ge4 1.505 -1.487 -1.505 +0.17 +1.14", "Ge5 -1.490 1.507 -1.506 +0.17 +1.14", "Ge6 -2.845 -2.844 -0.043 +0.00 +0.46", "Ge7 -2.845 0.044 2.845 +0.00 +0.46", "Ge8 0.043 -2.844 2.846 +0.00 +0.46", "Ge9 -0.034 -2.841 -2.853 +0.00 +0.45", "Ge10 2.853 -2.842 0.034 +0.00 +0.45", "Ge11 2.853 -0.033 2.842 +0.00 +0.45", "Ge12 -0.034 2.854 2.843 +0.00 +0.45", "Ge13 -2.843 -0.033 -2.854 +0.00 +0.45", "Ge14 -2.843 2.855 0.034 +0.00 +0.45", "Ge15 2.856 2.857 -0.050 +0.00 +0.46", "Ge16 0.050 2.857 -2.856 +0.00 +0.46", "Ge17 2.856 0.051 -2.857 +0.00 +0.46"]}, "references": {"Se_Ge(0)": "One Se lies on a 4-fold site of Ge, with 4 Ge at 2.58 to 2.61 Å."}, "primitive_cell_Å": ["0.0000 2.8289 -2.8289", "-2.8285 -2.8288 0.0000", "0.0000 2.8289 2.8289"], "supercell_matrix": [[3, 6, 3], [3, 0, 3], [3, 0, -3]], "nearest_image_Å": 17}, "run_times": ["r²SCAN relaxation in VASP, with core levels and a triplet's single point, 2 runs (216 atoms): 1,369 to 1,431 s each on 16 vCPUs (AMD EPYC).", "r²SCAN relaxation of the perfect cell in VASP, with core levels (216 atoms): 403 s on 16 vCPUs (AMD EPYC).", "r²SCAN single point in VASP, and its Bader charges in critic2, 3 runs (216 atoms): 673 to 1,114 s each on 16 vCPUs (AMD EPYC).", "r²SCAN single points without a core hole and with each, in VASP, from a semilocal warm-up, 4 runs (216 atoms): 1,079 to 1,184 s each on 16 vCPUs (AMD EPYC, Intel Xeon).", "HSE06 single point without a core hole, in VASP, from a semilocal warm-up, 4 runs (216 atoms): 1,335 to 2,029 s each on 16 vCPUs (AMD EPYC, Intel Xeon).", "HSE06 single point with a core hole, in VASP, from a semilocal warm-up, 3 runs (216 atoms): 1,995 to 3,055 s each on 16 vCPUs (AMD EPYC).", "PBEsol single points without a core hole and with each, in VASP, from a semilocal warm-up, 3 runs (216 atoms): 379 to 529 s each on 16 vCPUs (AMD EPYC).", "PBEsol single point without a core hole, in VASP, from a semilocal warm-up (216 atoms): 180 s on 16 vCPUs (AMD EPYC)."]}